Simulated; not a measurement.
{"formula": "Ac3CuMn2O9", "space_group": "P-3m1", "property": "band gap", "method": {"name": "HSE06, without phonons or spin–orbit coupling", "program": "dft"}, "notes": ["HSE06 exaggerates a metal's splitting of the spins, and can make a half-metal of one that really has no such gap, or no moments.", "The calculation keeps the crystal's symmetry, so it could miss a gap that needs orbitals or charges to order, or atoms to pair.", "The remaining notes are on the crystal's structure and ground state.", "r²SCAN+U can choose the wrong magnetic order, or give one to a crystal that really has none."], "caution": "Some of these results are doubtful; see the notes after them.", "structure": {"cell": {"a": 5.572, "c": 6.832}, "sites": [["Cu", "1a", 0, 0, 0], ["Mn", "2d", "1/3", "2/3", 0.3327], ["Ac", "1b", 0, 0, 0.5], ["Ac", "2d", "1/3", "2/3", 0.8388], ["O", "3f", 0.5, 0, 0.5], ["O", "6i", 0.1713, 0.8287, 0.1729]], "relaxed_in": "r²SCAN+U (U = 1.7 eV on Mn)", "starting_structure": "a calculated one from the Alexandria database"}, "values": {"band_gap_eV": 0.0, "gap_of_one_spin_eV": 4.24, "sizes_of_the_largest_moments_within_atomic_spheres_μB": {"Mn": 3.03, "Cu": 0.59}}, "ground_state": {"method": "r²SCAN+U", "program": "dft", "energy_above_hull_meV_per_atom": 0, "band_gap_eV": 0.0, "band_gap_with_spin_orbit_eV": 0.0, "magnetic_order": "ferrimagnetic"}, "notes_on_the_results": {"notes": ["It is a half-metal in HSE06: the minority spin has a gap of 4.24 eV, with the Fermi level about 2.0 eV above the gap's lower edge.", "In r²SCAN+U it is a half-metal too.", "The remaining notes are on the crystal's structure and ground state.", "The crystal comes out as a metal with its U, which suits insulators: a U favours moments, and an order of charges or orbitals that would open a gap can be missed."], "on_the_method": {"known_error": "In our tests HSE06 and r²SCAN disagreed on which magnets are half-metals, as on Co₂MnSi and Co₂FeSi, and we have no test of one spin's gap against measurement."}}, "run_times": {"this_property": ["HSE06 single point with band energies, 2 runs (15 atoms, 100 k-points, bands at 7 k-points, spin-polarised): 14 to 15 min each on 32 vCPUs.", "PBEsol+U single point, 6 runs (15 atoms, 18 k-points, spin-polarised): 9 to 50 s each on 4 vCPUs, summing to 2.9 min.", "PBEsol+U search for the lowest filling of the orbitals (15 atoms, 18 k-points, spin-polarised, light settings): 72 s on 4 vCPUs (Intel Xeon).", "Together these used 16 vCPU-hours."]}}